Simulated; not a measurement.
{"formula": "CaGa6", "space_group": "P4/mmm", "property": "plasma frequency and Fermi velocity", "method": {"name": "r²SCAN", "program": "The DFT code and BoltzTraP2 26.3.1", "known_error": "In our tests on 28 metals, its plasma frequencies missed the measured ones by 13% in the median and were mostly too high, most of all in the magnets Fe and FeSn, at 1.7 and 2.6 times the measured."}, "notes": ["BoltzTraP2 interpolated the bands from 147 irreducible k-points. The sums over the Fermi surface are at 300 K, without spin–orbit coupling. The plasma frequency is Drude's, unscreened. All electrons are taken to have one mean free path λ, which isn't calculated. Correlations that make electrons heavier are left out."], "values": {"plasma_frequency_eV": 5.36, "rms_fermi_velocity_1e5_m_per_s": 9.23, "resistivity_times_mean_free_path_1e-16_ohm_m2": 16.5, "lowest_plasma_frequency_eV": 3.04, "highest_plasma_frequency_eV": 6.21, "resistivity_times_mean_free_path_along_best_axis_1e-16_ohm_m2": 12.6, "resistivity_times_mean_free_path_along_worst_axis_1e-16_ohm_m2": 42.9}, "structure": {"cell": {"a": 4.263, "c": 7.666}, "sites": [["Ca", "1a", 0, 0, 0], ["Ga", "2h", 0.5, 0.5, 0.1598], ["Ga", "4i", 0, 0.5, 0.3402]], "relaxed_in": "r²SCAN", "starting_structure": "a calculated one, made by putting other elements into a structure from the Materials Project or the Crystallography Open Database and relaxing it with the learned potential PET-OMat"}, "ground_state": {"method": "r²SCAN", "program": "dft", "energy_above_hull_meV_per_atom": 14, "magnetic_order": "none"}, "notes_on_the_results": {"notes": ["The plasma frequency is 6.21 eV in the ab plane and 3.04 along c, with a root mean square of 5.36. On their own k-mesh, these sums have 0.26 states per eV and atom at the Fermi level.", "The resistivity times λ is 12.6 × 10⁻¹⁶ Ω m² in the ab plane and 42.9 along c, with a harmonic mean of 16.5.", "The remaining notes are on the crystal's structure and ground state.", "The crystal's relaxation began in space group P4/nbm with 14 atoms in the primitive cell, and ended within 0.03 Å of the higher symmetry of space group P4/mmm."]}, "run_times": {"this_property": ["r²SCAN single point with band energies, 2 runs (7 atoms, 405 k-points): 7 s (bands at 65 k-points) and 7 s (bands at 147 k-points) on 4 vCPUs (AMD EPYC).", "r²SCAN single point with band energies (7 atoms, 405 k-points, bands at 320 k-points): 9 s on 16 vCPUs (Intel Xeon).", "BoltzTraP2, band interpolation and Boltzmann transport, 2 runs (7 atoms, 5 bands): 9 s (65 irreducible k-points) and 9 s (147 irreducible k-points) on 4 vCPUs (Intel Xeon).", "Together these used 4.5 vCPU-minutes."]}}